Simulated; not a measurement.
{"formula": "Hf5Si3N", "space_group": "P6_3/mcm", "property": "electric field gradients and quadrupole couplings", "method": {"name": "r²SCAN", "program": "dft", "known_error": "In our tests on 74 crystals, 83 quadrupole couplings of various elements lay typically 10% from the measured ones, and within 25% four times in five, though small ones can be far off."}, "notes": ["The gradients are for atoms at rest. Vzz is the tensor's principal value of largest size. A coupling is the size of eQVzz/h, for the isotope's tabulated quadrupole moment Q (Stone, IAEA, INDC(NDS)-0833, 2021). A site's number counts its element's sites in the structure's order.", "Spin–orbit coupling is left out, which can move the gradients at and beside Hf. In our tests it moved some heavy elements' by next to nothing, and Bi's in Bi₂Se₃ by over half."], "caution": "Some of these results are doubtful; see the notes after them.", "structure": {"cell": {"a": 7.799, "c": 5.526}, "sites": [["Hf", "4d", "1/3", "2/3", 0], ["Hf", "6g", 0.2352, 0, 0.25], ["Si", "6g", 0.5948, 0, 0.25], ["N", "2b", 0, 0, 0]], "relaxed_in": "r²SCAN", "starting_structure": "a calculated one from the Materials Project"}, "values": {"sites": {"Hf1": {"Vzz_1e21_V_per_m2": null}, "Hf2": {"Vzz_1e21_V_per_m2": 9.83, "asymmetry": 0.14, "isotope": "177Hf", "quadrupole_coupling_size_MHz": 801, "highest_NQR_line_MHz": 171}, "Si": {"Vzz_1e21_V_per_m2": 3.72, "asymmetry": 0.72}, "N": {"Vzz_1e21_V_per_m2": -1.52, "asymmetry": 0.0, "Vzz_axis": "along c", "isotope": "14N", "quadrupole_coupling_size_MHz": 0.753, "highest_NQR_line_MHz": 0.565}}}, "ground_state": {"method": "r²SCAN", "program": "dft", "energy_above_hull_meV_per_atom": 0, "magnetic_order": "none"}, "notes_on_the_results": {"notes": ["In 10²¹ V/m², Vzz comes out as −0.78 (asymmetry 0.00) at Hf1. That isn't given as a value, since it changes much with the k-points.", "By Löwdin's projections, N's p orbital along the axis of Vzz holds 1.42 electrons, and the two across it 1.39 each on average. These counts move charge from anions to cations, so they compare only between sites with like neighbours, and to about 0.03 electron. In our tests an imbalance of under 0.2 electron followed the gradient poorly.", "At Hf2 and Si, a coarser mesh of k-points may change the gradient by up to a quarter, or by 0.04 × 10²¹ V/m² where it is small."]}, "run_times": {"this_property": ["r²SCAN single point with electric field gradients, 2 runs (18 atoms): 14 s (441 k-points) and 23 s (768 k-points) on 16 vCPUs (AMD EPYC).", "r²SCAN single point (18 atoms, 441 k-points): 20 s on 16 vCPUs (AMD EPYC).", "Together these used 15 vCPU-minutes."]}}